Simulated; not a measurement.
{"formula": "SnGeO4", "space_group": "Cmmm", "property": "point defect", "of": {"defect": "interstitial H"}, "method": {"name": "DD-RSH-CAM supercell at one k-point, with the atoms held where r²SCAN left them after a search in PBEsol, and corrected for its size", "program": "VASP 6.6.1, with our DFT code for the band gap and the permittivities, and pydefect 0.10.1 for the correction", "known_error": "Hydrogen's levels were 0.13 eV from measured ones on average in eight semiconductors."}, "notes": ["Charges from +1 to −1 were calculated, in a supercell of 78 atoms whose images lie 9.7 Å apart. There, at one mean-value k-point, away from Γ, VASP relaxed twelve defect structures with PBEsol, and then, with r²SCAN, the best at each charge that the defect held. A relaxation stops, often at its first step in the second functional, once it is predicted to gain under 4 meV more in the first or 8 meV in the second, and that gain is counted. One that runs out of steps may have up to 50 meV left. The size correction (after Kumagai and Oba) uses a static permittivity of 11.7 to 13.8 by axis.", "VASP then ran DD-RSH-CAM on three of the defect's structures and on the perfect cell, with the atoms held. Those are the states that were stable in r²SCAN or might become so, and the hybrid hasn't tested any other charge. The valence-band top is the perfect cell's highest level, moved by r²SCAN's step from its k-point to the true top, and the gap of 4.3 eV is DD-RSH-CAM's by our DFT code. These values leave out spin–orbit coupling, which hardly changes the ground state's gap. DD-RSH-CAM's share of exact exchange falls from 100% at short range to 24% at long range, which is the inverse of the crystal's electronic permittivity, and is half way between at 0.3 Å.", "Only its likeliest places were calculated, so a lower one may have been missed. Only the nearest neighbours are listed, so longer bonds may be left out.", "The remaining notes are on the crystal's structure and ground state.", "The gap of an oxide of Zn, Cd, In or tetravalent Sn in r²SCAN is often half the real one."], "caution": "Some of these results are doubtful; see the notes after them.", "values": {"host_band_gap_eV": 4.27, "stable_charges": [1, 0], "transition_levels": [{"charges": "+1/0", "above_valence_band_eV": 4.25, "below_conduction_band_eV": 0.02, "kind": "shallow donor"}]}, "structure": {"cell": {"a": 6.428, "b": 6.545, "c": 3.043}, "sites": [["Sn", "2a", 0, 0, 0], ["Ge", "2c", 0.5, 0, 0.5], ["O", "4h", 0.2084, 0, 0.5], ["O", "4i", 0, 0.3166, 0]], "relaxed_in": "r²SCAN", "starting_structure": "a calculated one from the Open Quantum Materials Database"}, "ground_state": {"method": "r²SCAN", "program": "our DFT code", "energy_above_hull_meV_per_atom": 51, "magnetic_order": "none"}, "notes_on_the_results": {"notes": ["As the Fermi level rises through the gap, the defect's charge goes from +1 to 0. (+1/0) is shallow: no deeper state of its electron was found, and a hydrogen-like model with a calculated band mass of 0.23 free-electron masses binds it by roughly 0.02 eV. No negative state was found to be stable in the gap.", "Counting from the valence-band top, the study from r²SCAN's energies, in HSE06's gap of 3.0 eV, has (+1/0) shallow, about 0.02 eV from the conduction-band bottom by a hydrogen-like model.", "At a charge of +1, it has 1 O at 0.99 Å.", "In DD-RSH-CAM some of the charge is in a band at a charge of 0, so that state is left out.", "These further numbers aren't settled. A state at a charge of 0 isn't counted, since some of the charge is in a band. If it is counted, then by DD-RSH-CAM's own states, at +1, 0 and −1, (+1/0) lies 0.62 eV inside the conduction band. The energy of so spread an electron depends on the cell. At its one k-point, the perfect crystal's lowest empty level lies 1.21 eV above the conduction-band bottom, and the electron gains up to 0.46 eV by exchange with itself.", "A shallow level's depth isn't the hybrid's own, since the model takes its mass and permittivity from the study in r²SCAN. In our tests on nine oxides of Zn, Cd or main-group metals, DD-RSH-CAM's gap was always wider than the measured one, by 0.7 eV on average. So this gap may be too wide, and levels may lie nearer one edge or both than is given."]}, "run_times": {"this_property": ["Our DFT code, r²SCAN DFPT permittivity and Born charges with their ground state (6 atoms, 216 k-points, further k-points of its own for the field's response): 43 s on 4 vCPUs (Intel Xeon 6975P-C).", "Our DFT code, RPA@r²SCAN dielectric matrix at one q-point with its ground state (6 atoms, 8 k-points, 575 empty bands, 150 eV screening cutoff): 9 s on 4 vCPUs (Intel Xeon).", "Our DFT code, DD-RSH-CAM single point (6 atoms, 128 k-points): 10 s on 16 vCPUs (AMD EPYC).", "Our DFT code, r²SCAN single point (6 atoms, 128 k-points): 4 s on 4 vCPUs (Intel Xeon 6975P-C).", "Our DFT code, HSE06 single point (6 atoms, 128 k-points): 8 s on 16 vCPUs (Intel Xeon).", "Our DFT code, r²SCAN single point with band energies (6 atoms, 432 k-points, bands at 4 k-points): 6 s on 4 vCPUs (Intel Xeon 6975P-C).", "Our DFT code, r²SCAN DFPT Γ-point phonons, permittivity and Born charges with their ground state (6 atoms, 216 k-points, further k-points of its own for the field's response): 48 s on 4 vCPUs (Intel Xeon 6975P-C).", "pydefect, finite-size charge corrections, 15 runs: 2 to 5 s each on 4 vCPUs, summing to 39 s.", "Its runs, timed or not, include those on the perfect crystal, and the semilocal search for the defect's structures."]}}